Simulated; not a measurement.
{"material": "amorphous Sc₁O₀.₉₁N₀.₃₉ on SiGe", "family": "amorphous insulators on silicon, germanium and other cubic channels", "design": {"channel": "SiGe", "host": "Sc", "guest": null, "share": 0.4, "nitrogen": 0.3}, "what": "one periodic stack of amorphous Sc₁O₀.₉₁N₀.₃₉ and SiGe(001), with two interfaces", "formula": "Sc56Ge44N26O61Si44", "method": "A stack is periodic, with two abrupt interfaces on SiGe(001), and has no native oxide, interlayer, hydrogen or fixed charge. The insulator has just enough extra anions to take the electrons of the faces' cut bonds. The channel is an unstrained, ordered cell of eight atoms, and not a random alloy. The insulator was melted and quenched between the faces by the learned potential PET-MAD, with every mass set to 25 u, under restraints that keep the channel whole, its back bonds free of anions, the anions apart and the film unpolarised. Then r²SCAN relaxed it for up to about eight steps at one k-point, with the channel's inner planes held, and lined up the two sides by the potentials at their atoms. The insulator's edges are medians over 6 cells of the glass alone, which PET-MAD quenched and r²SCAN relaxed. They are from PBE0 with 1/ε∞ of exact exchange, in one snapshot of PET-MAD's zero-point and 300 K vibrations. The channel's edges are HSE06's at r²SCAN's lattice, with the valence edge raised as spin–orbit coupling raises r²SCAN's. The code is our DFT code, but for the channel's lattice and spin–orbit shift and the glass's ε∞, which are VASP's.", "check_against_measurements": {"summary": "This method failed its check, against internal photoemission from one group on 12 channels and photoemission from seven groups on silicon. Between channels, a change in the insulator's conduction edge over the channel's valence edge was 0.68 eV off (root mean square), where 0.5 was allowed and predicting no change gives 0.70. A change of insulator was 0.69 eV off for electrons, against 0.64, and 0.87 for holes, against 0.92. Without silica, both were about twice as far off as predicting no change. Against internal photoemission, the conduction edges of insulators other than silica lay 0.5 eV too low on silicon, on average, and 0.5 eV too high on germanium. Barriers for holes were 0.7 eV too high on average, and Al₂O₃'s and HfO₂'s on silicon 0.9 to 2.3 eV too high. Nine of the alloy channels weren't compared, SiGe among them. The channel's gap, which the barrier for electrons subtracts, is unchecked, as are the density, the permittivity and the bonds.", "properties": {}}, "caveats": ["The potential feels no long-range field, and it sets where the ions near the interface end up, and so the interface's dipole. Melting eight pairs again in r²SCAN moved their mean barriers by up to 0.7 eV, and the standard errors leave that out.", "A stack has a gap if r²SCAN gives it over 0.3 eV at its one k-point. The others are averaged in, and the mean is unsound if they are the majority.", "By our own rule, a cell is partly crystallised if its cations' strongest Bragg peak is over half a perfect crystal's. Glassy ones have 0.15 to 0.4 of it, and some lie between.", "The hybrid's gaps of these glasses can miss those of real films by about 2 eV either way. Silica's is 9.9 eV against a measured 8.9 (Afanas'ev and Stesmans, 2000)."], "this_stack": {"electron_barrier_ev": 1.733, "hole_barrier_ev": 1.355, "r2scan_gap_at_one_k_point_ev": 0.406}, "mean_of_all_stacks": {"electron_barrier_ev": 1.662, "hole_barrier_ev": 1.426, "percent_with_a_gap": 50.0}, "partly_crystallised": false, "strongest_bragg_peak_of_the_cations": 0.197, "mean_atom_of_the_channel_faces": {"bonds_to_insulator_anions": 1.875, "bonds_to_insulator_cations": 0.125, "bonds_along_the_face": 0.0, "share_with_under_four_bonds": 0.25}, "largest_force_left_ev_angstrom": 0.196, "quench_ps": 13.8, "structure_from_learned_potential": {"lattice_angstrom": [[11.106, 0.0, 0.0], [0.0, 11.106, 0.0], [0.0, 0.0, 31.307]], "sites_fractional": [["Si", 0.0512, 0.0039, 0.4716], ["Ge", 0.2493, 0.2432, 0.4539], ["Si", 0.0227, 0.5088, 0.4425], ["Ge", 0.2345, 0.7204, 0.4392], ["Si", 0.529, 0.0284, 0.4479], ["Ge", 0.7354, 0.2111, 0.427], ["Si", 0.5672, 0.4936, 0.4513], ["Ge", 0.745, 0.7275, 0.4364], ["Si", 0.1281, 0.3636, 0.401], ["Ge", 0.3799, 0.1301, 0.4033], ["Si", 0.1123, 0.8838, 0.4049], ["Ge", 0.3951, 0.605, 0.4018], ["Si", 0.633, 0.3748, 0.3944], ["Ge", 0.9114, 0.1049, 0.4021], ["Si", 0.6239, 0.8816, 0.4009], ["Ge", 0.8936, 0.6211, 0.3954], ["Si", 0.0033, 0.2503, 0.3549], ["Ge", 0.2478, 0.0015, 0.3584], ["Si", 0.0083, 0.7576, 0.3548], ["Ge", 0.2494, 0.4964, 0.3567], ["Si", 0.5002, 0.2494, 0.3551], ["Ge", 0.7516, 0.0039, 0.3563], ["Si", 0.5023, 0.7503, 0.357], ["Ge", 0.7546, 0.5043, 0.3528], ["Si", 0.1223, 0.125, 0.3104], ["Ge", 0.3778, 0.375, 0.3104], ["Si", 0.1223, 0.625, 0.3104], ["Ge", 0.3778, 0.875, 0.3104], ["Si", 0.6223, 0.125, 0.3104], ["Ge", 0.8778, 0.375, 0.3104], ["Si", 0.6223, 0.625, 0.3104], ["Ge", 0.8778, 0.875, 0.3104], ["Si", 0.0027, 0.0, 0.2661], ["Ge", 0.2472, 0.25, 0.2661], ["Si", 0.0027, 0.5, 0.2661], ["Ge", 0.2472, 0.75, 0.2661], ["Si", 0.5027, 0.0, 0.2661], ["Ge", 0.7472, 0.25, 0.2661], ["Si", 0.5027, 0.5, 0.2661], ["Ge", 0.7472, 0.75, 0.2661], ["Si", 0.1223, 0.375, 0.2217], ["Ge", 0.3778, 0.125, 0.2217], ["Si", 0.1223, 0.875, 0.2217], ["Ge", 0.3778, 0.625, 0.2217], ["Si", 0.6223, 0.375, 0.2217], ["Ge", 0.8778, 0.125, 0.2217], ["Si", 0.6223, 0.875, 0.2217], ["Ge", 0.8778, 0.625, 0.2217], ["Si", 0.0027, 0.25, 0.1774], ["Ge", 0.2472, 0.0, 0.1774], ["Si", 0.0027, 0.75, 0.1774], ["Ge", 0.2472, 0.5, 0.1774], ["Si", 0.5027, 0.25, 0.1774], ["Ge", 0.7472, 0.0, 0.1774], ["Si", 0.5027, 0.75, 0.1774], ["Ge", 0.7472, 0.5, 0.1774], ["Si", 0.1223, 0.125, 0.133], ["Ge", 0.3778, 0.375, 0.133], ["Si", 0.1223, 0.625, 0.133], ["Ge", 0.3778, 0.875, 0.133], ["Si", 0.6223, 0.125, 0.133], ["Ge", 0.8778, 0.375, 0.133], ["Si", 0.6223, 0.625, 0.133], ["Ge", 0.8778, 0.875, 0.133], ["Si", 0.0009, 0.0058, 0.0895], ["Ge", 0.2515, 0.247, 0.086], ["Si", 0.0084, 0.4989, 0.0885], ["Ge", 0.2489, 0.7463, 0.087], ["Si", 0.5081, 0.9986, 0.0859], ["Ge", 0.7443, 0.2498, 0.0864], ["Si", 0.5049, 0.5017, 0.0861], ["Ge", 0.7376, 0.7526, 0.0864], ["Si", 0.1355, 0.3832, 0.0412], ["Ge", 0.3843, 0.1206, 0.0406], ["Si", 0.126, 0.8866, 0.0473], ["Ge", 0.388, 0.6305, 0.04], ["Si", 0.6225, 0.3761, 0.0392], ["Ge", 0.8773, 0.125, 0.0428], ["Si", 0.6134, 0.8721, 0.0352], ["Ge", 0.8782, 0.6254, 0.0483], ["Si", 0.9946, 0.2682, 0.003], ["Ge", 0.2599, 0.986, 0.9955], ["Si", 0.9823, 0.7758, 0.0081], ["Ge", 0.2758, 0.4997, 0.9886], ["Si", 0.4841, 0.2667, 0.9948], ["Ge", 0.7786, 0.9738, 0.9943], ["Si", 0.4696, 0.7666, 0.984], ["Ge", 0.772, 0.4929, 0.9972], ["Sc", 0.6678, 0.6428, 0.9042], ["O", 0.2966, 0.0886, 0.5537], ["O", 0.8303, 0.7634, 0.4845], ["Sc", 0.2828, 0.9673, 0.5096], ["O", 0.2876, 0.4083, 0.6392], ["N", 0.0312, 0.4285, 0.8929], ["O", 0.95, 0.8736, 0.84], ["Sc", 0.204, 0.9972, 0.7528], ["Sc", 0.1509, 0.3077, 0.8543], ["Sc", 0.203, 0.7674, 0.9392], ["O", 0.5074, 0.6928, 0.8476], ["Sc", 0.6419, 0.1394, 0.7983], ["O", 0.8965, 0.0828, 0.5928], ["Sc", 0.9254, 0.9523, 0.7371], ["N", 0.4812, 0.9048, 0.5958], ["N", 0.0684, 0.3196, 0.6827], ["O", 0.9936, 0.6838, 0.8944], ["Sc", 0.3538, 0.4201, 0.7963], ["Sc", 0.6216, 0.8714, 0.7501], ["Sc", 0.3197, 0.509, 0.6946], ["Sc", 0.2405, 0.2294, 0.6574], ["O", 0.7669, 0.0797, 0.848], ["O", 0.4609, 0.7189, 0.6635], ["N", 0.6417, 0.6218, 0.4635], ["Sc", 0.1014, 0.619, 0.7528], ["Sc", 0.7282, 0.1345, 0.702], ["N", 0.7864, 0.5723, 0.6566], ["O", 0.6921, 0.788, 0.6942], ["O", 0.2319, 0.6672, 0.7027], ["O", 0.2493, 0.7256, 0.8731], ["N", 0.1678, 0.1035, 0.4764], ["Sc", 0.8287, 0.1343, 0.5377], ["Sc", 0.4117, 0.4412, 0.591], ["Sc", 0.3606, 0.7998, 0.7182], ["Sc", 0.4374, 0.6253, 0.5064], ["Sc", 0.9279, 0.292, 0.9138], ["N", 0.3409, 0.8484, 0.9759], ["N", 0.76, 0.5432, 0.8378], ["O", 0.0172, 0.1754, 0.872], ["Sc", 0.4159, 0.8382, 0.8187], ["O", 0.4927, 0.4673, 0.7028], ["O", 0.9424, 0.46, 0.4806], ["N", 0.5787, 0.1954, 0.7394], ["Sc", 0.1389, 0.3004, 0.7457], ["Sc", 0.8862, 0.691, 0.8353], ["N", 0.9103, 0.3669, 0.6149], ["Sc", 0.9676, 0.2016, 0.638], ["Sc", 0.4182, 0.3128, 0.9084], ["Sc", 0.1621, 0.6065, 0.5345], ["O", 0.94, 0.5214, 0.7407], ["O", 0.7651, 0.3123, 0.6947], ["O", 0.029, 0.7029, 0.5556], ["N", 0.3382, 0.5971, 0.562], ["Sc", 0.9336, 0.8425, 0.5293], ["O", 0.687, 0.5569, 0.739], ["Sc", 0.8327, 0.9483, 0.6258], ["Sc", 0.1534, 0.2229, 0.5411], ["O", 0.0231, 0.3106, 0.7989], ["Sc", 0.7518, 0.9027, 0.8319], ["N", 0.2335, 0.4628, 0.7492], ["N", 0.25, 0.5694, 0.9371], ["O", 0.2768, 0.4662, 0.8513], ["O", 0.2148, 0.9084, 0.6976], ["N", 0.2736, 0.2083, 0.8899], ["N", 0.9937, 0.7731, 0.7279], ["Sc", 0.4056, 0.608, 0.895], ["Sc", 0.9162, 0.4021, 0.5411], ["Sc", 0.6672, 0.144, 0.9032], ["O", 0.7529, 0.0379, 0.9426], ["N", 0.7834, 0.5594, 0.9454], ["O", 0.2428, 0.1665, 0.7181], ["O", 0.4668, 0.9636, 0.4896], ["N", 0.8892, 0.8615, 0.978], ["Sc", 0.9308, 0.857, 0.9109], ["O", 0.1149, 0.4349, 0.554], ["Sc", 0.4502, 0.102, 0.5913], ["N", 0.7762, 0.8412, 0.5684], ["N", 0.1069, 0.9156, 0.9105], ["Sc", 0.9176, 0.1608, 0.8155], ["Sc", 0.7235, 0.6698, 0.5282], ["O", 0.538, 0.4413, 0.7968], ["Sc", 0.0974, 0.777, 0.6747], ["O", 0.7646, 0.7874, 0.8817], ["O", 0.3088, 0.9607, 0.8531], ["O", 0.6207, 0.0945, 0.5514], ["Sc", 0.4288, 0.1092, 0.7176], ["Sc", 0.4525, 0.7124, 0.5973], ["Sc", 0.7344, 0.455, 0.6083], ["O", 0.6808, 0.032, 0.6514], ["O", 0.577, 0.947, 0.8116], ["O", 0.5195, 0.4593, 0.8905], ["O", 0.7501, 0.3036, 0.536], ["O", 0.9077, 0.376, 0.9799], ["O", 0.0623, 0.6903, 0.9758], ["Sc", 0.1517, 0.8662, 0.8485], ["Sc", 0.1482, 0.0944, 0.9197], ["O", 0.5512, 0.5361, 0.6138], ["Sc", 0.5652, 0.8926, 0.6566], ["O", 0.2685, 0.2628, 0.8032], ["O", 0.7646, 0.0239, 0.7586], ["O", 0.4901, 0.7435, 0.7638], ["O", 0.9616, 0.8261, 0.6354], ["Sc", 0.3615, 0.125, 0.836], ["N", 0.5206, 0.6919, 0.941], ["O", 0.0391, 0.6019, 0.8137], ["O", 0.1313, 0.2167, 0.6064], ["O", 0.5305, 0.2045, 0.8547], ["O", 0.1296, 0.6009, 0.4634], ["O", 0.4009, 0.1483, 0.6504], ["O", 0.7533, 0.2934, 0.8971], ["N", 0.504, 0.4401, 0.4959], ["O", 0.9157, 0.0122, 0.4939], ["O", 0.1061, 0.9006, 0.5054], ["O", 0.0384, 0.1988, 0.9593], ["Sc", 0.6053, 0.6034, 0.6793], ["O", 0.0344, 0.0556, 0.7731], ["O", 0.5512, 0.7237, 0.5409], ["O", 0.382, 0.3635, 0.9742], ["Sc", 0.9001, 0.4322, 0.6829], ["O", 0.2492, 0.8284, 0.783], ["O", 0.3628, 0.0488, 0.7767], ["O", 0.9033, 0.0573, 0.6837], ["O", 0.9823, 0.2307, 0.529], ["Sc", 0.6566, 0.3882, 0.8487], ["Sc", 0.5811, 0.268, 0.5201], ["Sc", 0.6024, 0.9134, 0.5484], ["N", 0.7601, 0.7636, 0.785], ["N", 0.7674, 0.293, 0.799], ["Sc", 0.6257, 0.3759, 0.7399], ["Sc", 0.8253, 0.6804, 0.7254], ["Sc", 0.6202, 0.6251, 0.7971], ["Sc", 0.0953, 0.4277, 0.6209], ["Sc", 0.9089, 0.6624, 0.6095], ["O", 0.4697, 0.2826, 0.5709], ["N", 0.6247, 0.1446, 0.4621], ["O", 0.2964, 0.7493, 0.4916], ["N", 0.4863, 0.9385, 0.71], ["Sc", 0.1378, 0.5719, 0.8695], ["N", 0.811, 0.5533, 0.5634], ["Sc", 0.8881, 0.4375, 0.7984], ["O", 0.0522, 0.591, 0.6433], ["O", 0.5331, 0.2132, 0.9485], ["Sc", 0.9693, 0.5551, 0.9396]]}, "structure_after_r2scan": {"lattice_angstrom": [[11.106, 0.0, 0.0], [0.0, 11.106, 0.0], [0.0, 0.0, 31.307]], "sites_fractional": [["Si", 0.0457, 0.0009, 0.4758], ["Ge", 0.2438, 0.2417, 0.4573], ["Si", 0.0292, 0.5145, 0.4457], ["Ge", 0.238, 0.7313, 0.4395], ["Si", 0.5236, 0.0266, 0.4491], ["Ge", 0.7282, 0.2094, 0.4291], ["Si", 0.5621, 0.4928, 0.4541], ["Ge", 0.7418, 0.7253, 0.4383], ["Si", 0.1268, 0.3624, 0.4037], ["Ge", 0.3762, 0.1311, 0.4049], ["Si", 0.1108, 0.8865, 0.4037], ["Ge", 0.392, 0.6086, 0.4007], ["Si", 0.6271, 0.3768, 0.3951], ["Ge", 0.9053, 0.1083, 0.4014], ["Si", 0.6224, 0.8794, 0.4028], ["Ge", 0.8916, 0.6201, 0.3981], ["Si", 0.0043, 0.2521, 0.3554], ["Ge", 0.2484, 0.003, 0.3584], ["Si", 0.0056, 0.755, 0.3556], ["Ge", 0.2467, 0.4947, 0.3574], ["Si", 0.4978, 0.2466, 0.3558], ["Ge", 0.7483, 0.0017, 0.3573], ["Si", 0.5029, 0.7506, 0.357], ["Ge", 0.7543, 0.5029, 0.3538], ["Si", 0.1223, 0.125, 0.3104], ["Ge", 0.3778, 0.375, 0.3104], ["Si", 0.1223, 0.625, 0.3104], ["Ge", 0.3778, 0.875, 0.3104], ["Si", 0.6223, 0.125, 0.3104], ["Ge", 0.8778, 0.375, 0.3104], ["Si", 0.6223, 0.625, 0.3104], ["Ge", 0.8778, 0.875, 0.3104], ["Si", 0.0027, 0.0, 0.2661], ["Ge", 0.2472, 0.25, 0.2661], ["Si", 0.0027, 0.5, 0.2661], ["Ge", 0.2472, 0.75, 0.2661], ["Si", 0.5027, 0.0, 0.2661], ["Ge", 0.7472, 0.25, 0.2661], ["Si", 0.5027, 0.5, 0.2661], ["Ge", 0.7472, 0.75, 0.2661], ["Si", 0.1223, 0.375, 0.2217], ["Ge", 0.3778, 0.125, 0.2217], ["Si", 0.1223, 0.875, 0.2217], ["Ge", 0.3778, 0.625, 0.2217], ["Si", 0.6223, 0.375, 0.2217], ["Ge", 0.8778, 0.125, 0.2217], ["Si", 0.6223, 0.875, 0.2217], ["Ge", 0.8778, 0.625, 0.2217], ["Si", 0.0027, 0.25, 0.1774], ["Ge", 0.2472, 0.0, 0.1774], ["Si", 0.0027, 0.75, 0.1774], ["Ge", 0.2472, 0.5, 0.1774], ["Si", 0.5027, 0.25, 0.1774], ["Ge", 0.7472, 0.0, 0.1774], ["Si", 0.5027, 0.75, 0.1774], ["Ge", 0.7472, 0.5, 0.1774], ["Si", 0.1223, 0.125, 0.133], ["Ge", 0.3778, 0.375, 0.133], ["Si", 0.1223, 0.625, 0.133], ["Ge", 0.3778, 0.875, 0.133], ["Si", 0.6223, 0.125, 0.133], ["Ge", 0.8778, 0.375, 0.133], ["Si", 0.6223, 0.625, 0.133], ["Ge", 0.8778, 0.875, 0.133], ["Si", 0.9973, 0.0075, 0.0906], ["Ge", 0.2479, 0.2497, 0.0872], ["Si", 0.0085, 0.4966, 0.0891], ["Ge", 0.2522, 0.7428, 0.0882], ["Si", 0.5074, 0.9967, 0.0863], ["Ge", 0.7457, 0.2473, 0.0871], ["Si", 0.5038, 0.5012, 0.0868], ["Ge", 0.7358, 0.753, 0.0872], ["Si", 0.1314, 0.3798, 0.0407], ["Ge", 0.3821, 0.1253, 0.0428], ["Si", 0.1114, 0.8732, 0.0511], ["Ge", 0.3843, 0.6248, 0.0397], ["Si", 0.62, 0.3717, 0.0411], ["Ge", 0.8756, 0.1225, 0.0421], ["Si", 0.6098, 0.8694, 0.0351], ["Ge", 0.8715, 0.6171, 0.0505], ["Si", 0.9941, 0.2618, 0.0023], ["Ge", 0.2685, 0.9595, 0.0106], ["Si", 0.9731, 0.7633, 0.0104], ["Ge", 0.2684, 0.4944, 0.9896], ["Si", 0.482, 0.2658, 0.9961], ["Ge", 0.774, 0.9696, 0.9956], ["Si", 0.4668, 0.7605, 0.9857], ["Ge", 0.7682, 0.4842, 0.999], ["Sc", 0.6558, 0.6278, 0.9064], ["O", 0.2871, 0.0897, 0.5563], ["O", 0.826, 0.7568, 0.4867], ["Sc", 0.2779, 0.9659, 0.5121], ["O", 0.267, 0.4027, 0.6418], ["N", 0.0222, 0.4311, 0.8938], ["O", 0.928, 0.8733, 0.8443], ["Sc", 0.1803, 0.9936, 0.761], ["Sc", 0.1398, 0.3174, 0.8549], ["Sc", 0.1895, 0.7647, 0.9411], ["O", 0.4901, 0.6867, 0.8482], ["Sc", 0.6245, 0.1338, 0.7996], ["O", 0.8757, 0.0785, 0.5933], ["Sc", 0.8988, 0.9524, 0.7377], ["N", 0.4604, 0.9008, 0.5963], ["N", 0.0445, 0.314, 0.6847], ["O", 0.9828, 0.6855, 0.8965], ["Sc", 0.3378, 0.425, 0.7948], ["Sc", 0.6008, 0.8692, 0.7525], ["Sc", 0.2974, 0.5121, 0.6952], ["Sc", 0.2193, 0.2224, 0.6608], ["O", 0.7504, 0.0732, 0.8483], ["O", 0.435, 0.7167, 0.6652], ["N", 0.6377, 0.6201, 0.4644], ["Sc", 0.0786, 0.616, 0.7536], ["Sc", 0.6998, 0.1295, 0.7017], ["N", 0.7621, 0.5687, 0.6589], ["O", 0.6674, 0.7824, 0.6968], ["O", 0.208, 0.6699, 0.7047], ["O", 0.2413, 0.734, 0.8762], ["N", 0.1597, 0.1017, 0.4785], ["Sc", 0.8133, 0.128, 0.5372], ["Sc", 0.3873, 0.4371, 0.5919], ["Sc", 0.3391, 0.8, 0.7185], ["Sc", 0.4188, 0.624, 0.5071], ["Sc", 0.9207, 0.2922, 0.9154], ["N", 0.3352, 0.8445, 0.9786], ["N", 0.7438, 0.5385, 0.8407], ["O", 0.0044, 0.1784, 0.8724], ["Sc", 0.3966, 0.8211, 0.8184], ["O", 0.4672, 0.4691, 0.7083], ["O", 0.9766, 0.4805, 0.4919], ["N", 0.5532, 0.192, 0.7425], ["Sc", 0.1165, 0.2993, 0.747], ["Sc", 0.8679, 0.688, 0.8387], ["N", 0.8877, 0.3627, 0.6166], ["Sc", 0.9445, 0.1946, 0.6396], ["Sc", 0.4171, 0.3068, 0.9097], ["Sc", 0.1302, 0.5804, 0.5345], ["O", 0.9191, 0.5189, 0.742], ["O", 0.7386, 0.3078, 0.6963], ["O", 0.0124, 0.6912, 0.5581], ["N", 0.3153, 0.594, 0.5605], ["Sc", 0.9236, 0.8359, 0.5318], ["O", 0.6684, 0.5523, 0.7413], ["Sc", 0.81, 0.944, 0.6253], ["Sc", 0.1363, 0.2186, 0.5462], ["O", 0.005, 0.3117, 0.8011], ["Sc", 0.7269, 0.8933, 0.8361], ["N", 0.21, 0.4634, 0.7493], ["N", 0.2419, 0.5674, 0.9386], ["O", 0.2622, 0.4752, 0.8496], ["O", 0.1928, 0.9099, 0.7041], ["N", 0.2655, 0.221, 0.8918], ["N", 0.9699, 0.7735, 0.73], ["Sc", 0.3921, 0.6043, 0.8964], ["Sc", 0.8983, 0.3946, 0.5453], ["Sc", 0.662, 0.1368, 0.904], ["O", 0.7583, 0.022, 0.9408], ["N", 0.7762, 0.5525, 0.9478], ["O", 0.2216, 0.1641, 0.7225], ["O", 0.4619, 0.9682, 0.4918], ["N", 0.8787, 0.8498, 0.9824], ["Sc", 0.9067, 0.8626, 0.9155], ["O", 0.1074, 0.414, 0.5607], ["Sc", 0.4373, 0.1011, 0.5946], ["N", 0.7597, 0.8381, 0.5683], ["N", 0.0874, 0.9096, 0.9175], ["Sc", 0.901, 0.1602, 0.8171], ["Sc", 0.7087, 0.67, 0.5302], ["O", 0.5223, 0.4376, 0.7997], ["Sc", 0.0752, 0.7804, 0.6777], ["O", 0.7479, 0.7769, 0.8852], ["O", 0.2086, 0.0128, 0.8509], ["O", 0.6054, 0.0923, 0.5532], ["Sc", 0.4042, 0.1034, 0.7207], ["Sc", 0.4298, 0.7085, 0.5976], ["Sc", 0.7094, 0.4544, 0.6101], ["O", 0.6562, 0.0263, 0.6507], ["O", 0.553, 0.9378, 0.8157], ["O", 0.5122, 0.4589, 0.8933], ["O", 0.7376, 0.2989, 0.5345], ["O", 0.9013, 0.3683, 0.9815], ["O", 0.0566, 0.6815, 0.9786], ["Sc", 0.1161, 0.8608, 0.8509], ["Sc", 0.1337, 0.0895, 0.9079], ["O", 0.5244, 0.5331, 0.6167], ["Sc", 0.5439, 0.8864, 0.6582], ["O", 0.2557, 0.2667, 0.8037], ["O", 0.7346, 0.0178, 0.7578], ["O", 0.4636, 0.7401, 0.7659], ["O", 0.939, 0.8222, 0.6371], ["Sc", 0.339, 0.1324, 0.8361], ["N", 0.5089, 0.6882, 0.9417], ["O", 0.021, 0.6051, 0.8154], ["O", 0.1104, 0.2018, 0.6103], ["O", 0.52, 0.2009, 0.8584], ["O", 0.1386, 0.6108, 0.4626], ["O", 0.3799, 0.1438, 0.6535], ["O", 0.7464, 0.2862, 0.8982], ["N", 0.4957, 0.44, 0.4978], ["O", 0.908, 0.0064, 0.495], ["O", 0.0992, 0.897, 0.5089], ["O", 0.0381, 0.1946, 0.9586], ["Sc", 0.5816, 0.6004, 0.6819], ["O", 0.0044, 0.0552, 0.7747], ["O", 0.5333, 0.7192, 0.5425], ["O", 0.3803, 0.361, 0.9761], ["Sc", 0.8743, 0.427, 0.6848], ["O", 0.2235, 0.8253, 0.7906], ["O", 0.3465, 0.0356, 0.7808], ["O", 0.8763, 0.0556, 0.6844], ["O", 0.9664, 0.2252, 0.531], ["Sc", 0.6422, 0.3817, 0.8502], ["Sc", 0.5665, 0.2647, 0.5223], ["Sc", 0.5823, 0.911, 0.5488], ["N", 0.7393, 0.7601, 0.788], ["N", 0.7484, 0.2896, 0.8001], ["Sc", 0.6048, 0.3718, 0.7422], ["Sc", 0.8038, 0.6773, 0.7263], ["Sc", 0.6039, 0.6183, 0.7992], ["Sc", 0.0755, 0.422, 0.6262], ["Sc", 0.8913, 0.6571, 0.6124], ["O", 0.4613, 0.283, 0.5745], ["N", 0.6217, 0.1397, 0.4636], ["O", 0.3079, 0.7715, 0.4883], ["N", 0.4682, 0.9353, 0.7117], ["Sc", 0.1239, 0.5774, 0.8698], ["N", 0.791, 0.5486, 0.5654], ["Sc", 0.8692, 0.4354, 0.7991], ["O", 0.0285, 0.5843, 0.6474], ["O", 0.5318, 0.2062, 0.9514], ["Sc", 0.9611, 0.5555, 0.9407]]}, "definitions": "The barrier for holes is the channel's valence edge less the insulator's, and that for electrons is the insulator's conduction edge less the channel's. By our own rule, the glass's valence edge passes over one filled level for every 20 anions, which in oxides usually puts it 0.2 to 0.7 eV under the highest, and with nitrogen can put it further. Its conduction edge passes over up to as many empty levels that are spread over fewer than ten atoms.", "run_times": ["r²SCAN and HSE06 on the channel's crystal in our DFT code (8 atoms): 40 s on 16 vCPUs (AMD EPYC).", "melt, quench and vibrations of the glass with PET-MAD, 6 runs (106 atoms): 2,208 to 2,354 s each on 4 vCPUs (AMD EPYC).", "r²SCAN relaxation of the glass in our DFT code, 6 runs (106 atoms): 88 to 335 s each on 16 vCPUs (AMD EPYC, Intel Xeon).", "levels of the glass in our DFT code, once with HSE06 and twice with dielectric-dependent PBE0, 6 runs (106 atoms): 229 to 548 s each on 16 vCPUs (AMD EPYC, Intel Xeon).", "melt and quench of the insulator on the channel with PET-MAD, 10 runs (231 atoms): 506 to 1,883 s each on 16 vCPUs (AMD EPYC, Intel Xeon).", "r²SCAN relaxation of the stack in our DFT code, 10 runs (231 atoms): 159 to 809 s each on 16 vCPUs (AMD EPYC, Intel Xeon)."]}